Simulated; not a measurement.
{"formula": "Cu2NiInS4", "space_group": "I-42m", "property": "magnetic ground state among collinear orders", "method": {"name": "r²SCAN", "program": "dft", "known_error": "On metals of V to Ni other than oxides and halides in our tests, it told rightly whether a magnet has a net moment or is an antiferromagnet in 82 of 96, made strong magnets' net moments 14% too large on average, and gave moments to 13 of 22 that have no magnetic order. Its competing phases and elements may have used any of our builds. Put on one zero, their energies agreed within 0.13 meV per atom in nine of ten, but about one magnetic run in fifty ended in another state."}, "notes": ["The moments are spins alone, and a site's is that within a sphere whose radius is about 0.4 of its atom's shortest bond.", "Plain r²SCAN's moments in the antiferromagnetic metals that we tested were about right where the measured ones are large, but 1 to 2 μB too high where those are about 2 μB or less. Plain r²SCAN also gives moments, small or large, to many metals that have no magnetic order.", "Without a U, r²SCAN can turn an insulating sulfide or selenide with moments into a metal, as r²SCAN did GaV₄S₈ in our tests, though most such metals had no gap in HSE06 either."], "caution": "Some of these results are doubtful; see the notes after them.", "values": {"magnetic_order": "antiferromagnetic", "kind_of_order_is_decided_in_this_method": true, "net_moment_μB_per_formula_unit": 0.0, "site_moments_μB": {"Ni": [1.26, -1.26], "S": [0.08, -0.08]}, "list_of_orders": [{"order": "the ground state's order (spins opposed in none of the Ni–Ni pairs at 5.32 Å and all at 6.56 Å)", "energy_meV_per_magnetic_atom": -102}, {"order": "spins opposed in half of the Ni–Ni pairs at 5.32 Å and half at 6.56 Å", "energy_meV_per_magnetic_atom": -75}, {"order": "spins opposed in all of the Ni–Ni pairs at 5.32 Å and half at 6.56 Å", "energy_meV_per_magnetic_atom": -56}, {"order": "parallel spins", "energy_meV_per_magnetic_atom": 0}]}, "structure": {"cell": {"a": 5.369, "c": 10.554}, "sites": [["Cu", "4d", 0, 0.5, 0.25], ["Ni", "2a", 0, 0, 0], ["In", "2b", 0, 0, 0.5], ["S", "8i", 0.2281, 0.2281, 0.1321]], "relaxed_in": "r²SCAN", "starting_structure": "a calculated one from the Alexandria database"}, "ground_state": {"method": "r²SCAN", "program": "dft", "energy_above_hull_meV_per_atom": 23}, "notes_on_the_results": {"notes": ["By their coarse meshes of k-points, the list's energies can be several meV off.", "Spins are parallel out to 5.37 Å, and opposed in all of the Ni–Ni pairs at 6.50 Å and in none at 7.59 Å. The spins form alternating (001) layers, 5.3 Å apart.", "This is the lowest state found from seven collinear starts. The list's distances and energies, per Ni, are from rougher runs with fewer k-points, on the structure relaxed from parallel spins. With the two compared states relaxed and with the full k-points, this state lies 107 meV per Ni below parallel spins. The list leaves out the state without moments, which lies at +183.", "The Ni ions lie on a symmetry axis and, by a rough count from the net moment, may have their d level partly filled. Uniform strains that split it led to no clearly lower state, but no run started from a Jahn–Teller distortion that alternates from ion to ion. So r²SCAN could have missed a gap that needs such a distortion, or an order of the orbitals or charges."]}}